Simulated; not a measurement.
{"film": "amorphous In–Ga–Zn oxide (In:Ga:Zn = 2:1:2)", "atoms_in_a_cell": {"In": 28, "Ga": 14, "Zn": 28, "O": 91}, "method": "Plane-wave PAW calculations in our DFT code, on periodic amorphous cells of about 72 metal atoms, which a learned potential quenched and r²SCAN relaxed. The other methods are single points there, and the nuclei are at rest. DD-PBE0 has 1/ε∞ of exact exchange, and HISS is a double range-separated hybrid. DD-RSH-CAM has Thomas and Fermi's range here, counting the d shells, which isn't fitted to ε(q) as the published method's is. In the gaps that share is 0.265 and that range 1.28 Å⁻¹, while for ε∞ DD-PBE0's share is 1.11 over r²SCAN's ε∞ of the cell. The structures are from the one k-point (¼, ¼, ¼), and the levels and masses from a 2×2×2 mesh that includes Γ. Permittivities are by perturbation theory, with the field on a shifted 2×2×2 mesh. The middle of the smooth cutoff is at 540 eV, or 510 in the hybrids and 570 in TASK, and the ageing's trials were at 330.", "film's_making": "The film is modelled by 7 cubic, periodic and stoichiometric cells of 161 atoms, with no surface and no hydrogen of their own. A learned potential cooled each from a melt, at 10 K/ps from 1,900 to 700 K, at no pressure. 1 more of this film's cells was dropped for beginning to crystallise. r²SCAN relaxed the cells to zero pressure, though a cube keeps a shear stress of about 1 GPa, and aged them: it put a vacancy (neutral, and +2) or a proton at each O, or a hydride beside each metal atom, relaxed, undid that and relaxed again, and kept any form that was over 0.04 eV lower with no O–O or metal–metal bond. A wider search can still find lower ones. A sputtered or ALD film isn't made so, and its structure may differ.", "definitions": "The gap is from the highest filled level to the lowest empty one. The former is a localised tail state, so it isn't a Tauc gap. An edge's zero is the electrostatic potential within 0.5 Å of the O nuclei, less the free atom's, as a mean. It depends on the PAW datasets, so only changes between films in one method mean anything. Those aren't band offsets, since the zero moves with O's neighbours, as a core level does. The mass is the mean of three at the conduction band's minimum, with no carriers. The ions' part is harmonic and at fixed strain, and one soft mode can raise it greatly, so a film's is its cells' median. A metal atom is bonded to each O within 2.65 Å for In, 2.4 for Ga and 2.5 for Zn. The number of atoms that a state is spread over is the inverse of the sum of their shares' squares. Bragg strength is the mean of the three largest |⟨exp(ik·r)⟩|², and crystal-like atoms are counted by Steinhardt's q₆, each for the more ordered of the cations and the anions. A cell that passed 0.35 or 25% was dropped.", "known_errors": "In one cell of InGaZnO₄, Γ alone gave gaps within 0.05 eV (1.1%) of this mesh's in r²SCAN, TASK, HSE06, PBE0, DD-RSH-CAM and G₀W₀, and finer meshes raised r²SCAN's ε∞ by 0.4%. G₀W₀'s gap there, at Γ, was 21% wider from HSE06 than from r²SCAN. Before any ageing, eight cells of InGaZnO₄ that were three times as large had mean gaps at Γ 11 ± 4% narrower in r²SCAN and 7 ± 2% in HSE06 than eight of this size (with standard errors). So the gap isn't converged in size, probably since a larger cell holds a deeper tail state. In r²SCAN those cells were 1.3 ± 0.8% denser, and their mean bonds 0.1 to 0.2% longer. For ten cells drawn at random across the films, r²SCAN in VASP (at 600 eV, with its own PAW datasets) gave gaps at Γ 1.2 to 2.7% narrower than our DFT code's, and pressures of 0.8 to 1.1 GPa, which our DFT code's stiffnesses turn into 0.8 to 1.2% more volume. With harder datasets, at 750 eV and Γ alone, one of them had −0.6 GPa.", "lab_check": "Against measured films, r²SCAN's densities of InGaZnO₄, In₂O₃ and Ga₂O₃ were 2.3% off and the peaks of six bond lengths 0.9% (root mean squares), within our bars of 5 and 2%. Ten measured gaps, of eight compositions from In:Ga:Zn 1:0:1 to Ga₂O₃, were compared with the nearest of ours. On average HSE06's were 21% too narrow, which misses our bar of 15%, r²SCAN's 56%, TASK's 25% and those of G₀W₀ on r²SCAN 6%, while HISS's were 8% too wide, DD-PBE0's 9% and DD-RSH-CAM's 34%. A measured gap is an extrapolated onset, which leaves out the tail states that set these. HSE06's changes with composition were off by 18% of the measured changes (0.14 eV), within our bar of 50%. With no bar set, for InGaZnO₄ and Ga₂O₃ the root of DD-PBE0's ε∞ was 3 to 5% under the refractive index at 620 to 980 nm, and that ε∞ with the ions' part was 1 and 10% over the static permittivity. The masses and edges weren't checked.", "cell": 7, "structure_in_r²SCAN": {"cube's_side_Å": 12.6937, "positions_Å": ["In 10.438 4.301 9.394", "In 0.877 5.237 3.725", "In 11.860 5.413 6.326", "In 6.953 3.432 8.283", "In 2.746 4.718 1.157", "In 7.807 9.634 8.087", "In 5.650 7.679 3.966", "In 5.280 9.218 10.064", "In 9.964 7.728 7.091", "In 8.132 2.844 1.779", "In 4.761 0.833 4.863", "In 10.436 9.117 0.211", "In 1.985 1.740 3.094", "In 1.105 5.204 10.414", "In 12.435 7.339 1.661", "In 9.284 0.523 4.063", "In 5.061 10.486 6.300", "In 5.264 4.691 3.448", "In 2.060 0.782 12.213", "In 1.127 10.634 1.234", "In 11.569 1.192 1.464", "In 11.567 11.709 6.550", "In 7.625 12.544 6.616", "In 4.831 5.425 9.785", "In 8.483 9.899 4.633", "In 2.985 7.276 5.777", "In 4.159 10.758 2.416", "In 8.191 7.087 2.053", "Ga 6.751 11.991 9.745", "Ga 4.946 1.978 10.860", "Ga 9.120 11.997 1.557", "Ga 2.062 4.999 7.475", "Ga 4.639 2.048 1.357", "Ga 10.889 7.064 10.591", "Ga 10.688 4.354 2.972", "Ga 6.556 12.357 2.890", "Ga 9.517 2.867 6.643", "Ga 2.771 7.797 2.760", "Ga 5.652 6.619 0.458", "Ga 9.510 0.617 9.046", "Ga 12.192 2.079 10.728", "Ga 1.747 1.429 6.513", "Zn 7.337 4.234 11.309", "Zn 4.214 3.739 6.483", "Zn 0.622 12.544 8.820", "Zn 9.324 1.827 11.741", "Zn 6.944 2.795 4.990", "Zn 8.225 5.422 5.016", "Zn 0.332 7.637 8.184", "Zn 6.836 9.955 0.307", "Zn 2.957 7.875 12.401", "Zn 5.249 12.156 12.384", "Zn 2.959 10.492 11.274", "Zn 12.694 8.545 5.030", "Zn 7.903 6.564 8.839", "Zn 12.273 11.718 11.673", "Zn 5.941 6.730 6.804", "Zn 9.269 11.642 11.506", "Zn 11.248 10.194 9.182", "Zn 7.691 7.493 11.380", "Zn 2.800 7.960 9.262", "Zn 11.357 10.464 3.438", "Zn 2.282 2.634 9.188", "Zn 10.332 7.225 3.927", "Zn 0.548 8.636 11.186", "Zn 2.133 10.219 7.771", "Zn 11.976 2.152 4.858", "Zn 1.904 10.652 4.673", "Zn 4.391 0.808 8.111", "Zn 12.168 4.385 0.088", "O 2.051 8.186 7.478", "O 4.415 8.741 2.626", "O 1.858 7.230 10.804", "O 4.960 3.032 4.858", "O 2.192 3.808 3.037", "O 7.264 0.868 4.798", "O 9.523 7.742 11.577", "O 7.583 8.303 3.655", "O 10.083 7.802 1.845", "O 8.153 11.813 8.510", "O 7.954 3.814 6.308", "O 6.962 8.053 0.448", "O 7.270 8.369 9.749", "O 3.028 10.852 6.204", "O 8.580 1.645 7.747", "O 5.400 12.643 6.677", "O 11.854 4.165 4.490", "O 2.006 8.726 1.253", "O 1.984 8.548 4.362", "O 11.971 9.743 1.727", "O 0.504 5.643 8.318", "O 0.267 10.817 8.043", "O 1.039 10.368 11.766", "O 9.615 11.894 5.689", "O 10.351 9.105 4.556", "O 12.681 1.556 3.174", "O 4.590 7.381 9.325", "O 3.831 6.429 3.842", "O 9.258 5.530 3.221", "O 3.752 5.605 6.861", "O 5.491 1.418 12.541", "O 1.372 4.525 12.356", "O 6.354 5.495 8.281", "O 3.334 11.854 12.592", "O 5.251 11.473 4.125", "O 8.379 4.170 9.628", "O 10.035 0.330 0.178", "O 1.264 5.643 5.761", "O 12.280 7.085 3.748", "O 10.154 2.700 2.339", "O 2.255 11.379 2.870", "O 1.674 6.368 2.128", "O 5.439 0.570 9.750", "O 12.689 0.947 6.254", "O 2.243 3.162 7.054", "O 9.919 6.173 5.683", "O 12.621 10.595 4.988", "O 2.348 0.726 8.141", "O 3.119 1.933 10.819", "O 5.867 10.528 8.531", "O 2.681 1.075 4.945", "O 10.832 10.579 11.142", "O 3.121 9.953 9.452", "O 11.986 7.590 6.582", "O 10.857 3.851 7.406", "O 10.066 2.094 5.115", "O 11.552 5.297 10.910", "O 8.790 10.546 0.430", "O 6.408 5.944 11.544", "O 7.820 7.702 7.131", "O 5.154 0.989 2.757", "O 12.018 7.715 12.365", "O 11.995 8.313 9.672", "O 5.899 11.305 1.384", "O 10.614 12.234 2.719", "O 3.894 6.308 0.296", "O 9.921 9.644 7.865", "O 11.039 12.421 8.565", "O 7.152 3.661 3.302", "O 7.965 0.766 2.054", "O 11.877 2.493 12.490", "O 2.798 1.778 1.200", "O 6.420 10.986 11.275", "O 0.459 0.472 10.646", "O 4.340 9.150 11.922", "O 8.402 0.393 10.601", "O 9.921 6.469 8.964", "O 7.202 10.458 6.140", "O 0.400 12.582 0.612", "O 8.139 11.328 3.177", "O 4.937 8.313 5.936", "O 6.345 5.887 5.006", "O 8.395 3.280 12.527", "O 6.285 6.180 2.142", "O 5.730 3.542 10.345", "O 5.176 2.594 7.695", "O 0.479 3.210 9.734", "O 2.897 4.652 9.326", "O 10.439 2.137 10.064", "O 11.882 5.146 1.805", "O 4.674 3.862 1.563"], "greatest_shear_stress_from_being_held_cubic_GPa": 0.8}, "network_in_r²SCAN": {"percent_of_atoms_by_their_number_of_bonds": {"In": {"4": 11, "5": 32, "6": 57}, "Ga": {"4": 50, "5": 43, "6": 7}, "Zn": {"4": 82, "5": 18}, "O": {"3": 34, "4": 65, "5": 1}}, "bonds'_quartiles_Å": {"In–O": [2.101, 2.161, 2.229], "Ga–O": [1.852, 1.894, 1.938], "Zn–O": [1.941, 1.982, 2.049]}, "percent_of_linked_polyhedra_that_share": {"a corner": 80, "an edge": 18, "a face": 2}, "radius_of_a_cell's_widest_void_to_the_nuclei_Å": 2.6, "Bragg_strength": 0.3, "percent_of_crystal-like_atoms": 14, "mean_Bader_charges_e": {"In": 1.94, "Ga": 1.94, "Zn": 1.3, "O": -1.29}}, "edge_states_in_HSE06": {"highest_filled": {"atoms_that_it_is_spread_over": 8, "percent_on": {"In": 2, "Ga": 0, "Zn": 19, "O": 79}}, "lowest_empty": {"atoms_that_it_is_spread_over": 146, "percent_on": {"In": 25, "Ga": 8, "Zn": 17, "O": 50}}}, "warnings_on_these_values": ["permittivities: soft_polar_mode"], "values": {"gap, in eV": {"r²SCAN": 1.11, "TASK": 2.04, "HSE06": 2.23, "HISS": 3.14, "DD-PBE0": 3.07, "DD-RSH-CAM": 3.93, "G₀W₀ on r²SCAN": 2.65}, "valence edge against a reference at the O atoms, in eV": {"r²SCAN": -10.06, "TASK": -10.55, "HSE06": -10.9, "HISS": -11.91, "DD-PBE0": -11.42, "DD-RSH-CAM": -12.3}, "conduction edge against a reference at the O atoms, in eV": {"r²SCAN": -8.95, "TASK": -8.51, "HSE06": -8.67, "HISS": -8.77, "DD-PBE0": -8.35, "DD-RSH-CAM": -8.37}, "electron's effective mass, in m₀": {"r²SCAN": 0.215, "TASK": 0.27, "HSE06": 0.244}, "optical permittivity ε∞": {"r²SCAN": 4.24, "DD-PBE0": 3.8}, "ions' part of the static permittivity": {"r²SCAN": 12.3}, "density, in g/cm³": {"r²SCAN": 6.07}, "mean In–O bond, in Å": {"r²SCAN": 2.183}, "mean Ga–O bond, in Å": {"r²SCAN": 1.916}, "mean Zn–O bond, in Å": {"r²SCAN": 2.008}, "mean number of bonds of In": {"r²SCAN": 5.46}, "mean number of bonds of Ga": {"r²SCAN": 4.57}, "mean number of bonds of Zn": {"r²SCAN": 4.18}, "mean number of bonds of O": {"r²SCAN": 3.67}}, "ageing_in_r²SCAN": {"trials": 343, "of_which_lowered_the_cell": 0, "lower_forms_taken": 0, "each_cell's_fall_in_energy_eV": [0.0], "like_trials_afterwards_at_random_sites": 24, "falls_of_over_0.04_eV_in_those": []}, "note_on_the_runs": "A run of the ageing, or of its test, holds dozens to hundreds of relaxations, of which only the longest gives the steps and atoms below. A figure in a warning there is one run's.", "run_times": ["anneals by molecular dynamics, and relaxations with a learned potential, and not DFT, 7 runs (161 atoms): 127 to 1,100 s each on one shared H100.", "r²SCAN relaxation of the atoms and the volume, in our DFT code (161 atoms): 13 s on one H200.", "r²SCAN relaxations that age the cell, in our DFT code, 2 runs (162 atoms): 497 to 1,223 s each on one H200.", "permittivities by perturbation theory, in r²SCAN and then DD-PBE0, in our DFT code (161 atoms): 163 s on one H200.", "single points in r²SCAN, TASK, HSE06, HISS, DD-PBE0, DD-RSH-CAM, with the search for lower states, in our DFT code (161 atoms): 183 s on one H200.", "G₀W₀ on r²SCAN, in our DFT code (161 atoms): 35 s on one H200.", "effective masses by perturbation theory, in r²SCAN, TASK and HSE06, in our DFT code (161 atoms): 22 s on one H200.", "r²SCAN relaxations that test the cell's ageing, in our DFT code (160 atoms): 130 s on one H200."]}